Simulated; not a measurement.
{"series": "Guests making the same hops into vacancies of amorphous Ru₅₀Ti₅₀, in which only the guest changes", "guest": "Al", "host": "amorphous Ru₅₀Ti₅₀", "what": "One Al atom on a site of Ru or Ti, hopping into a vacancy of that site's element beside it. A real glass needn't diffuse by vacancies, which can close up, above all when it's warm.", "method": "Plane-wave PAW DFT in our DFT code, in neutral cells at the host's own lattice, with a Gaussian smearing of 0.1 eV and no vibrational terms. r²SCAN relaxed the atoms to about 0.025 eV/Å, and ran climbing-image elastic bands to 0.06, at the one k-point (¼, ¼, ¼) and without the program's default test that a top has only one unstable direction. Its energies are single points with a search for lower electronic states, on a shifted 2×2×2 mesh, with a smooth cutoff centred on 510 eV, and are extrapolated to no smearing. PBEsol and RPBE have the same structures, scaled to the host's volume in that functional, with no relaxation or search of their own, so a very low barrier can come out negative. They start from r²SCAN's state, or for a foreign guest from V to Ni afresh, with a moment on it.", "search": "The learned potential PET-MAD-S 1.6 tried 24 random vacancies, each with up to three of its nearest like atoms. 20 stayed open at both ends of a hop with a barrier, and each took its easiest such hop. r²SCAN ran 12 of them for the host's own atom, and these are among those that it confirmed. So they aren't a fair sample of all its sites, and probably favour that atom over a guest. A guest starts from that atom's band. The potential also relaxed three bowed paths for it, and r²SCAN ran the lowest that went another way, if that was about as low. Other neighbours' hops, and the vacancy's way back round the guest, weren't tried.", "definitions": "The substitution energy is that of exchanging a host atom for the guest, with both elements as reservoirs. It and the binding count from any lower state to which the host relaxed once its atom was put back (host_settled_by_eV). A vacancy's formation energy is against its own element too. The binding is positive where the guest makes the vacancy cheaper to form. The barrier is the path's top over its start. The activation over the host's own atom is the guest's barrier, less that atom's on the same hop and less the binding. An element's reference is its crystal, relaxed in each functional: face-centred cubic Al; hexagonal close-packed Ru; hexagonal close-packed Ti. A rate is (kT/h) exp(−barrier/kT), with that prefactor assumed, for a guest that is already at the start. It ignores the hop back, and so is no rate of diffusion. Neighbours lie within 0.45 Å of the sum of the two covalent radii. Charges and volumes are Bader's, and are null where the program warned of unstable basins at or beside the guest, and for Be, whose charges proved erratic. Moments are Hirshfeld's, and in a host that is otherwise no magnet a small one on the cell alone may be an artefact. atoms_near lists those within 3.6 Å of the guest, by their x, y and z from it in Å. band is at the one k-point, and gives each image's distance of the guest from its start in Å, and its energy in eV. Of the other bands, an unfinished one was usually stopped as too high, so its top is no saddle, and one to no well ends under 0.05 eV below its top. band's_warnings are the program's own codes. estimated_change_at_a_relaxed_volume_eV comes from the pressures and the bulk modulus, and isn't included in any value.", "lab_check": "This missed its check. In 14 cases in glasses of metals alone, changes between guests in the main method's mean activation over the host's own atom were set against those in measured activation energies of diffusion (Hahn et al., 1987; Dörner and Mehrer, 1991; Sharma et al., 1994; Faupel et al., 2003). They were off by a mean of 0.28 eV, or 99% of their measured size, and 3 of the 6 over 0.3 eV had the right sign. No barrier, binding, substitution energy or vacancy's energy was checked by itself.", "known_errors": "Sites differ, and one guest's barriers in one host scatter by a median 60% of their mean. A missed path leaves a barrier too high. Twice as many bowed paths from another seed moved 48 barriers by a mean of 0.000 eV (0.0% of their mean size). Going from the one k-point to the mesh moved 1309 barriers of voids and vacancies by a mean of 0.05 eV (5% of their mean size), and a 3×3×3 mesh then moved 16 voids' barriers by a mean of 0.02 eV (1% of their mean size). VASP's r²SCAN, on the same structures, differed from 23 barriers by a mean of 0.005 eV (0.5% of their mean size). The test of a top's order left 13 voids' barriers unchanged, 12 of them in metallic glasses. Three more, in trial cells of nitrides, gave no comparison, as the repeat found a lower start. No larger cell was tried.", "the_host": {"cells": "3 periodic cells with no surface, chosen from four or five for a low energy and no strong Bragg peak, though so small a cell can be partly ordered or demixed. Learned potentials quenched them from the melt (NEP89, under 1 GPa, at about 100 K/ps; PET-MAD-S 1.6 at about 100 and 2000 K/ps). The learned PET-MAD-S 1.6 annealed each briefly and kept whichever of 510 or more local disturbances, swaps of unlike atoms among them, lowered it, and r²SCAN relaxed it to about zero stress. Such a glass can still settle further, and a deposited film can be more porous, less pure or crystalline.", "atoms_in_a_cell": {"Ru": 50, "Ti": 50}, "in_r²SCAN_without_spin": {"density_g_cm3": 8.17, "one_cell's_rough_bulk_modulus_GPa": 200, "states_at_the_Fermi_level_per_eV_and_atom": 0.7, "mean_Bader_charges_e": {"Ru": -1.29, "Ti": 1.29}}}, "over_the_hops": {"on_Ru_sites": {"substitution_energy_eV": {"count": 3, "mean": {"r²SCAN": -0.44, "PBEsol": -0.43, "RPBE": -0.43}, "r²SCAN's_range": [-1.29], "r²SCAN's_standard_error": 0.43, "methods'_agreement_beyond_0.05_eV": {"on_each_member's_sign": {"agree": 1, "disagree": 0, "too_close_to_tell": 2}, "on_each_pair's_order": {"agree": 2, "disagree": 0, "too_close_to_tell": 1}}}, "binding_to_the_vacancy_eV": {"count": 3, "mean": {"r²SCAN": -0.2, "PBEsol": -0.18, "RPBE": -0.19}, "r²SCAN's_range": [-0.58, 0.2], "r²SCAN's_standard_error": 0.22, "methods'_agreement_beyond_0.05_eV": {"on_each_member's_sign": {"agree": 3, "disagree": 0}, "on_each_pair's_order": {"agree": 3, "disagree": 0}}}, "barrier_eV": {"count": 3, "mean": {"r²SCAN": 0.47, "PBEsol": 0.35, "RPBE": 0.38}, "r²SCAN's_range": [0.35, 0.53], "methods'_agreement_beyond_0.05_eV": {"on_each_member's_sign": {"agree": 3, "disagree": 0}, "on_each_pair's_order": {"agree": 1, "disagree": 1, "too_close_to_tell": 1}}}, "activation_over_the_host's_own_atom_eV": {"count": 3, "mean": {"PBEsol": -0.16, "RPBE": -0.1}, "r²SCAN's_range": [-0.56, 0.36], "r²SCAN's_standard_error": 0.27, "methods'_agreement_beyond_0.05_eV": {"on_each_member's_sign": {"agree": 2, "disagree": 0, "too_close_to_tell": 1}, "on_each_pair's_order": {"agree": 3, "disagree": 0}}}}, "on_Ti_sites": {"substitution_energy_eV": {"count": 1, "mean": {"r²SCAN": -0.26, "PBEsol": -0.24, "RPBE": -0.27}, "methods'_agreement_beyond_0.05_eV": {"on_each_member's_sign": {"agree": 1, "disagree": 0}}}, "binding_to_the_vacancy_eV": {"count": 1, "mean": {"r²SCAN": 0.07, "PBEsol": 0.07, "RPBE": 0.08}, "methods'_agreement_beyond_0.05_eV": {"on_each_member's_sign": {"agree": 1, "disagree": 0}}}, "barrier_eV": {"count": 1, "mean": {"r²SCAN": 1.23, "PBEsol": 1.09, "RPBE": 1.06}, "methods'_agreement_beyond_0.05_eV": {"on_each_member's_sign": {"agree": 1, "disagree": 0}}}, "activation_over_the_host's_own_atom_eV": {"count": 1, "mean": {"PBEsol": 0.09, "RPBE": 0.07}, "methods'_agreement_beyond_0.05_eV": {"on_each_member's_sign": {"agree": 1, "disagree": 0}}}}}, "hops": [{"hop": 1, "cell": 1, "between_sites_of": "Ru", "barrier_eV": {"r²SCAN": 0.35, "PBEsol": 0.35, "RPBE": 0.32}, "end_over_start_eV": {"r²SCAN": 0.02, "PBEsol": 0.09, "RPBE": 0.06}, "substitution_energy_eV": {"r²SCAN": 0.02, "PBEsol": -0.01, "RPBE": -0.04}, "binding_to_the_vacancy_eV": {"r²SCAN": 0.2, "PBEsol": 0.2, "RPBE": 0.15}, "activation_over_the_host's_own_atom_eV": {"r²SCAN": -0.56, "PBEsol": -0.57, "RPBE": -0.5}, "barrier_of_the_host's_own_atom_eV": {"r²SCAN": 0.7, "RPBE": 0.68}, "vacancy's_formation_energy_with_no_guest_eV": {"r²SCAN": 1.43, "PBEsol": 1.34, "RPBE": 1.22}, "log10_of_the_hop's_rate_per_s": {"100 °C": {"r²SCAN": 8.2, "PBEsol": 8.1, "RPBE": 8.6, "spread": 0.5}, "400 °C": {"r²SCAN": 10.6, "PBEsol": 10.5, "RPBE": 10.7, "spread": 0.2}}, "in_r²SCAN": {"with_no_vacancy": {"distance_from_the_site_Å": 0.5, "neighbours": {"Ru": {"count": 3, "shortest_Å": 2.45, "mean_Å": 2.57}, "Ti": {"count": 8, "shortest_Å": 2.67, "mean_Å": 2.86}}, "charge_e": 0.37, "volume_Å³": 13.8, "moment_μB": 0.0}, "at_the_start": {"neighbours": {"Ru": {"count": 2, "shortest_Å": 2.56, "mean_Å": 2.58}, "Ti": {"count": 9, "shortest_Å": 2.73, "mean_Å": 2.91}}, "charge_e": -0.17, "volume_Å³": 17.8, "moment_μB": 0.0, "atoms_near": "Ru 1.47 -2.04 -0.45; Ru 2.47 0.58 0.56; Ti -2.45 -1.00 -0.70; Ti 0.44 1.63 2.19; Ti 2.03 0.14 -1.97; Ti -0.21 -1.69 -2.32; Ti -1.88 -0.42 2.18; Ti -0.90 1.27 -2.46; Ti 0.55 2.87 -0.30; Ti -2.37 1.84 0.60; Ti -0.62 -3.09 0.50"}, "at_the_top": {"neighbours": {"Ru": {"count": 2, "shortest_Å": 2.43, "mean_Å": 2.48}, "Ti": {"count": 4, "shortest_Å": 2.65, "mean_Å": 2.82}}, "charge_e": 0.47, "volume_Å³": 15.6, "moment_μB": 0.0, "atoms_near": "Ru 1.24 -1.68 -1.23; Ru 2.31 1.00 -0.15; Ti 0.16 2.11 1.60; Ti -2.23 0.13 1.58; Ti -2.55 -0.60 -1.28; Ti -0.84 -2.82 -0.23; Ru 2.02 0.08 2.49; Ti 1.87 0.49 -2.64; Ti 2.87 -1.42 0.83; Ru 0.85 -2.53 1.97; Ti 0.38 3.20 -0.94; Ti -0.43 -1.38 -3.10; Ti -2.64 2.28 -0.07"}, "moving_most_across_the_top": "the guest", "at_the_end": {"neighbours": {"Ru": {"count": 5, "shortest_Å": 2.48, "mean_Å": 2.69}, "Ti": {"count": 6, "shortest_Å": 2.69, "mean_Å": 2.85}}, "charge_e": 0.82, "volume_Å³": 12.3, "moment_μB": 0.0}, "jump_Å": 1.73, "neighbours_left_behind": 5, "other_atoms_that_moved_over_1_Å": [], "band": [[0.0, 0.0], [0.2, 0.06], [0.5, 0.25], [0.8, 0.35], [1.3, 0.2], [1.5, 0.04], [1.7, -0.03]], "moved_with_spin": false, "rise_in_the_cell's_pressure_from_start_to_top_GPa": 0.25, "estimated_change_at_a_relaxed_volume_eV": {"barrier": 0.01}}}, {"hop": 2, "cell": 1, "between_sites_of": "Ru", "barrier_eV": {"r²SCAN": 0.53, "PBEsol": 0.42, "RPBE": 0.44}, "end_over_start_eV": {"r²SCAN": 0.25, "PBEsol": 0.25, "RPBE": 0.22}, "substitution_energy_eV": {"r²SCAN": -0.04, "PBEsol": -0.03, "RPBE": -0.05}, "binding_to_the_vacancy_eV": {"r²SCAN": -0.58, "PBEsol": -0.5, "RPBE": -0.5}, "activation_over_the_host's_own_atom_eV": {"r²SCAN": 0.36, "PBEsol": 0.23, "RPBE": 0.27}, "barrier_of_the_host's_own_atom_eV": {"r²SCAN": 0.74, "PBEsol": 0.69, "RPBE": 0.67}, "vacancy's_formation_energy_with_no_guest_eV": {"r²SCAN": 1.45, "PBEsol": 1.38, "RPBE": 1.3}, "log10_of_the_hop's_rate_per_s": {"100 °C": {"r²SCAN": 5.7, "PBEsol": 7.2, "RPBE": 6.9, "spread": 1.5}, "400 °C": {"r²SCAN": 9.2, "PBEsol": 10.0, "RPBE": 9.8, "spread": 0.8}}, "in_r²SCAN": {"with_no_vacancy": {"distance_from_the_site_Å": 0.2, "neighbours": {"Ru": {"count": 4, "shortest_Å": 2.53, "mean_Å": 2.74}, "Ti": {"count": 7, "shortest_Å": 2.64, "mean_Å": 2.75}}, "charge_e": 0.5, "volume_Å³": 12.9, "moment_μB": 0.0}, "at_the_start": {"neighbours": {"Ru": {"count": 3, "shortest_Å": 2.57, "mean_Å": 2.84}, "Ti": {"count": 7, "shortest_Å": 2.65, "mean_Å": 2.74}}, "charge_e": -0.29, "volume_Å³": 18.4, "moment_μB": 0.0, "atoms_near": "Ru -0.51 -0.38 -2.49; Ti 0.66 -2.38 -0.95; Ti -2.23 -0.51 1.39; Ti 2.63 0.57 0.50; Ti 0.91 1.87 -1.80; Ti -1.08 2.37 0.94; Ti -2.38 0.46 -1.34; Ti 0.83 -1.62 2.13; Ru -1.91 -2.04 -0.58; Ru 2.21 -0.56 -2.10; Ru 1.96 2.94 0.39"}, "at_the_top": {"neighbours": {"Ru": {"count": 1, "shortest_Å": 2.63, "mean_Å": 2.63}, "Ti": {"count": 7, "shortest_Å": 2.58, "mean_Å": 2.76}}, "charge_e": -0.52, "volume_Å³": 19.9, "moment_μB": 0.0}, "moving_most_across_the_top": "the guest", "at_the_end": {"neighbours": {"Ru": {"count": 2, "shortest_Å": 2.63, "mean_Å": 2.64}, "Ti": {"count": 7, "shortest_Å": 2.56, "mean_Å": 2.73}}, "charge_e": -0.23, "volume_Å³": 18.0, "moment_μB": 0.0}, "jump_Å": 2.5, "neighbours_left_behind": 7, "other_atoms_that_moved_over_1_Å": [], "band": [[0.0, 0.0], [0.4, 0.17], [1.1, 0.42], [1.6, 0.48], [1.9, 0.42], [2.3, 0.28], [2.5, 0.23]], "moved_with_spin": false, "rise_in_the_cell's_pressure_from_start_to_top_GPa": -0.02, "estimated_change_at_a_relaxed_volume_eV": {"barrier": 0.0}}}, {"hop": 3, "cell": 2, "between_sites_of": "Ru", "barrier_eV": {"r²SCAN": 0.53, "PBEsol": 0.29, "RPBE": 0.37}, "end_over_start_eV": {"r²SCAN": 0.3, "PBEsol": 0.28, "RPBE": 0.26}, "substitution_energy_eV": {"r²SCAN": -1.29, "PBEsol": -1.26, "RPBE": -1.22}, "binding_to_the_vacancy_eV": {"r²SCAN": -0.22, "PBEsol": -0.22, "RPBE": -0.22}, "activation_over_the_host's_own_atom_eV": {"r²SCAN": 0.02, "PBEsol": -0.15, "RPBE": -0.07}, "vacancy's_formation_energy_with_no_guest_eV": {"PBEsol": 1.84, "RPBE": 1.68}, "log10_of_the_hop's_rate_per_s": {"100 °C": {"r²SCAN": 5.7, "PBEsol": 9.0, "RPBE": 7.9, "spread": 3.3}, "400 °C": {"r²SCAN": 9.1, "PBEsol": 11.0, "RPBE": 10.4, "spread": 1.9}}, "in_r²SCAN": {"with_no_vacancy": {"distance_from_the_site_Å": 0.4, "neighbours": {"Ru": {"count": 7, "shortest_Å": 2.53, "mean_Å": 2.68}, "Ti": {"count": 4, "shortest_Å": 2.72, "mean_Å": 2.76}}, "charge_e": 1.55, "volume_Å³": 7.5, "moment_μB": 0.0}, "at_the_start": {"neighbours": {"Ru": {"count": 6, "shortest_Å": 2.53, "mean_Å": 2.68}, "Ti": {"count": 4, "shortest_Å": 2.71, "mean_Å": 2.72}}, "charge_e": 1.45, "volume_Å³": 8.2, "moment_μB": 0.0, "cell's_moment_μB": 1.0, "atoms_near": "Ru -2.41 -0.71 0.31; Ru 0.47 1.52 -2.00; Ru -0.50 -2.59 0.20; Ru 2.52 0.80 0.22; Ti -1.64 0.00 -2.16; Ti 0.63 2.61 0.37; Ti 0.98 0.30 2.53; Ti 1.89 -1.99 -0.02; Ru -1.35 1.21 2.18; Ru 0.61 -1.49 -2.36; Ru -1.25 -1.43 2.58; Ti 2.56 -0.03 -2.25"}, "at_the_top": {"neighbours": {"Ru": {"count": 4, "shortest_Å": 2.57, "mean_Å": 2.66}, "Ti": {"count": 6, "shortest_Å": 2.58, "mean_Å": 2.9}}, "charge_e": 1.1, "volume_Å³": 11.2, "moment_μB": 0.0, "atoms_near": "Ru -1.42 -0.51 2.08; Ti 2.17 1.40 -0.05; Ru -1.35 -2.23 -0.01; Ru 1.54 0.13 -2.22; Ti -0.39 -1.52 -2.29; Ru 0.84 1.59 2.12; Ti -2.81 -0.24 -0.30; Ti -1.63 2.05 1.33; Ti 1.90 -0.94 2.19; Ti -1.48 1.42 -2.50; Ru 0.25 -2.66 1.91; Ru 0.55 2.78 -1.94"}, "moving_most_across_the_top": "the guest", "at_the_end": {"neighbours": {"Ru": {"count": 6, "shortest_Å": 2.58, "mean_Å": 2.82}, "Ti": {"count": 6, "shortest_Å": 2.61, "mean_Å": 2.81}}, "charge_e": 0.8, "volume_Å³": 11.7, "moment_μB": 0.0}, "jump_Å": 2.42, "neighbours_left_behind": 5, "other_atoms_that_moved_over_1_Å": [], "band": [[0.0, 0.0], [0.1], [0.2, 0.24], [0.1, 0.28], [0.8, 0.5], [1.4, 0.54], [1.8, 0.55], [2.3, 0.44], [2.4, 0.33], [2.4, 0.31]], "moved_with_spin": false, "rise_in_the_cell's_pressure_from_start_to_top_GPa": -0.16, "estimated_change_at_a_relaxed_volume_eV": {"barrier": 0.0}}}, {"hop": 4, "cell": 3, "between_sites_of": "Ti", "barrier_eV": {"r²SCAN": 1.23, "PBEsol": 1.09, "RPBE": 1.06}, "end_over_start_eV": {"r²SCAN": -0.26, "PBEsol": -0.24, "RPBE": -0.24}, "substitution_energy_eV": {"r²SCAN": -0.26, "PBEsol": -0.24, "RPBE": -0.27}, "binding_to_the_vacancy_eV": {"r²SCAN": 0.07, "PBEsol": 0.07, "RPBE": 0.08}, "activation_over_the_host's_own_atom_eV": {"PBEsol": 0.09, "RPBE": 0.07}, "vacancy's_formation_energy_with_no_guest_eV": {"r²SCAN": 2.28, "PBEsol": 2.26, "RPBE": 2.06}, "log10_of_the_hop's_rate_per_s": {"100 °C": {"r²SCAN": -3.7, "PBEsol": -1.9, "RPBE": -1.4, "spread": 2.3}, "400 °C": {"r²SCAN": 3.9, "PBEsol": 4.9, "RPBE": 5.2, "spread": 1.3}}, "in_r²SCAN": {"with_no_vacancy": {"distance_from_the_site_Å": 0.1, "neighbours": {"Ru": {"count": 7, "shortest_Å": 2.53, "mean_Å": 2.67}, "Ti": {"count": 5, "shortest_Å": 2.65, "mean_Å": 2.91}}, "charge_e": 1.6, "volume_Å³": 7.3, "moment_μB": 0.0}, "at_the_start": {"neighbours": {"Ru": {"count": 7, "shortest_Å": 2.49, "mean_Å": 2.61}, "Ti": {"count": 3, "shortest_Å": 2.67, "mean_Å": 2.83}}, "charge_e": 1.72, "volume_Å³": 6.7, "moment_μB": 0.0, "atoms_near": "Ru -0.66 2.27 -0.79; Ru 2.38 -0.80 0.26; Ru -1.41 -1.06 1.85; Ru 1.62 1.84 0.95; Ru -0.59 -0.27 -2.58; Ti -2.00 -1.63 -0.69; Ru 0.35 -2.65 -0.34; Ru 1.80 1.22 -1.63; Ti 0.71 0.45 2.69; Ti -2.70 1.07 0.71; Ti 1.04 -2.27 2.21; Ti 2.07 -1.07 -2.39"}, "at_the_top": {"neighbours": {"Ru": {"count": 5, "shortest_Å": 2.41, "mean_Å": 2.66}, "Ti": {"count": 3, "shortest_Å": 2.58, "mean_Å": 2.77}}, "charge_e": 1.58, "volume_Å³": 8.2, "moment_μB": 0.0, "atoms_near": "Ru -0.42 1.20 -2.05; Ru -1.04 -1.85 1.16; Ru 2.10 1.20 -0.21; Ti 1.66 -0.43 1.93; Ti -2.63 0.21 -0.48; Ru -0.78 0.72 2.74; Ti -1.13 -2.29 -1.66; Ru 2.66 -1.46 -0.63; Ru 1.35 2.14 2.14; Ru -2.09 2.57 -0.30; Ru 0.46 3.31 -0.31; Ru 2.11 0.26 -2.65; Ti 1.46 -3.08 0.95"}, "moving_most_across_the_top": "the guest", "at_the_end": {"neighbours": {"Ru": {"count": 7, "shortest_Å": 2.54, "mean_Å": 2.58}, "Ti": {"count": 4, "shortest_Å": 2.7, "mean_Å": 2.82}}, "charge_e": 1.74, "volume_Å³": 6.5, "moment_μB": 0.0}, "jump_Å": 2.84, "neighbours_left_behind": 5, "other_atoms_that_moved_over_1_Å": [], "band": [[0.0, 0.0], [0.0, 0.09], [0.2, 0.19], [0.7, 0.75], [1.5, 1.31], [2.1, 0.93], [2.5, 0.29], [2.8, -0.08], [2.8, -0.21], [2.8, -0.25]], "moved_with_spin": false, "rise_in_the_cell's_pressure_from_start_to_top_GPa": 0.24, "estimated_change_at_a_relaxed_volume_eV": {"barrier": 0.02}}}], "run_times": ["r²SCAN relaxations and elastic bands in our DFT code, for a hop into a vacancy, 4 runs (99 atoms): 27 to 46 s each on one H200.", "searches for lower electronic states, and single points in r²SCAN, PBEsol and RPBE, in our DFT code, 10 runs (99 to 100 atoms): 41 to 138 s each on one H200.", "a search for paths on the learned potential PET-MAD-S 1.6, 4 runs (99 atoms): 421 to 725 s each on 4 vCPUs (AMD EPYC).", "r²SCAN relaxations and elastic bands in our DFT code, for a hop into a vacancy, 4 runs (99 atoms): 324 to 1,008 s each on 16 vCPUs (AMD EPYC, Intel Xeon).", "r²SCAN relaxations in our DFT code, of a guest on the host's site, 4 runs (100 atoms): 131 to 272 s each on 8 vCPUs (AMD EPYC).", "searches for lower electronic states, and single points in r²SCAN, PBEsol and RPBE, in our DFT code, 4 runs (100 atoms): 1,152 to 1,358 s each on 16 vCPUs (AMD EPYC, Intel Xeon).", "r²SCAN relaxation of an element's crystal in our DFT code, 3 runs (1 to 2 atoms): 6 to 12 s each on 8 vCPUs (AMD EPYC).", "PBEsol relaxation of an element's crystal in our DFT code, 3 runs (1 to 2 atoms): 5 to 9 s each on 8 vCPUs (AMD EPYC).", "RPBE relaxation of an element's crystal in our DFT code, 3 runs (1 to 2 atoms): 6 to 8 s each on 8 vCPUs (AMD EPYC).", "searches for lower electronic states, and single points in r²SCAN, PBEsol and RPBE, in our DFT code (100 atoms): 43 s on one H100."]}